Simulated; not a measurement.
{"formula": "Ag", "space_group": "Fm-3m", "property": "relaxed structure and ground state", "method": {"name": "B3LYP", "program": "dft", "in_general": "The crystal is relaxed with density functional theory in a plane-wave PAW code, using B3LYP, a hybrid functional that was fitted to molecules, with a fifth of exact exchange, with spin. DFT starts from a learned potential's guess (PET-MAD or PET-OMat) where that lies near the starting structure, and from the starting structure too where the guess goes far. A few collinear magnetic orders are tried wherever a moment survives, and the relaxation keeps the starting symmetry unless such an order lowers it. All this is at 0 K, for perfectly ordered crystals, without zero-point energy, spin–orbit coupling, a Hubbard U or long-range dispersion forces. Here r²SCAN relaxes each crystal first and searches its magnetic orders. B3LYP then relaxes it again on a coarser k-mesh, and its energy is corrected to the usual mesh by the change that r²SCAN shows between the two. In HSE06, where we tested it, that leaves an error of about 2 meV per atom in an insulator, and up to 20 in a metal. Where both functionals give a crystal no moments and a gap of over 0.15 eV, and r²SCAN shows that the coarser mesh displaces its structure, that is corrected in the same way."}, "notes": ["B3LYP began from r²SCAN's result, and ran on a coarser k-mesh. Its energy is corrected to the usual mesh by the change that r²SCAN shows between the two, which in a metal leaves it uncertain by 5 to 20 meV per atom."], "structure": {"cell": {"a": 4.229}, "sites": [["Ag", "4a", 0, 0, 0]], "relaxed_in": "B3LYP", "starting_structure": "a measured one from the Crystallography Open Database", "before_relaxation": {"space_group": "Fm-3m", "cell": {"a": 4.086}, "sites": [["Ag", "4a", 0, 0, 0]]}}, "values": {"volume_Å3_per_atom": 18.91, "density_g_per_cm3": 9.47, "formation_energy_eV_per_atom": 0.0, "band_gap_eV": 0.0, "magnetic_order": "none"}, "measured": ["Measured at 293 K: a = 4.086 Å (Suh et al., Journal of Materials Science, 1988; COD 9013045). The relaxed volume is 10.9% larger."], "notes_on_the_results": {"notes": ["Relaxed Ag: space group Fm-3m, 1 atom in the primitive cell, 18.91 Å³ per atom, 9.47 g/cm³", "Neighbours: Ag has 12 Ag at 2.99 Å [cuboctahedron].", "Formation energy: 0.000 eV per atom, from fcc Ag (space group Fm-3m).", "Magnetism: no moments. No lower state with moments came from a search in r²SCAN.", "r²SCAN had relaxed the crystal to 17.30 Å³ per atom.", "Band gap (B3LYP): none, so it is a metal."]}, "run_times": {"this_calculation": ["r²SCAN single point, 5 runs (1 atom): from 1 s (8×8×8 k-mesh, spin-polarised) to 3 s (22×22×22 k-mesh) on 4 vCPUs, summing to 10 s.", "r²SCAN relaxation, 2 runs (1 atom, 4 steps): 6 s (17×17×17 k-mesh) and 6 s (23×23×23 k-mesh) on 4 vCPUs (Intel Xeon).", "B3LYP relaxation (1 atom, 14×14×14 k-mesh, 6 steps): 70 s on 16 vCPUs (AMD EPYC).", "Together these used 20 vCPU-minutes."]}}